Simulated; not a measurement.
{"formula": "CsMgMnBr5", "space_group": "C2/c", "property": "band gap", "method": {"name": "HSE06, without phonons or spin–orbit coupling", "program": "dft"}, "notes": ["Whether the gap is direct is judged in the zone of the magnetic cell, which is twice as large as the crystal's primitive cell and folds its bands.", "Excitations within a partly filled d shell can absorb light far below this gap.", "The remaining notes are on the crystal's structure and ground state.", "r²SCAN+U+rVV10 can choose the wrong magnetic order, or give one to a crystal that really has none."], "structure": {"cell": {"a": 9.287, "b": 12.507, "c": 9.712, "beta": 110.25}, "sites": [["Cs", "4e", 0, 0.3487, 0.25], ["Mg", "4a", 0, 0, 0], ["Mn", "4e", 0, 0.6893, 0.25], ["Br", "4e", 0, 0.0656, 0.25], ["Br", "8f", 0.1084, 0.1958, 0.5976], ["Br", "8f", 0.1974, 0.4208, 0.9453]], "relaxed_in": "r²SCAN+U+rVV10 (U = 1.7 eV on Mn)", "starting_structure": "a calculated one from the Alexandria database"}, "values": {"band_gap_eV": 4.8, "gap_type": "direct", "least_direct_gap_eV": 4.8, "sizes_of_the_largest_moments_within_atomic_spheres_μB": {"Mn": 4.44}}, "ground_state": {"method": "r²SCAN+U+rVV10", "program": "dft", "energy_above_hull_meV_per_atom": 84, "band_gap_eV": 4.22, "magnetic_order": "antiferromagnetic"}, "notes_on_the_results": {"on_the_method": {"known_error": "We have no test on such salts of divalent manganese, and in our tests on ten ionic halides without moments, to which it gave 4 to 6 eV, HSE06 was 1.1 to 2.6 eV narrower than the measured band gap."}}, "run_times": {"this_property": ["HSE06 single point with band energies (32 atoms, 6 k-points, bands at 7 k-points, spin-polarised): 93 s on 32 vCPUs (Intel Xeon)."]}}